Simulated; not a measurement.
{"formula": "Na2ZnGe2Se6", "space_group": "I4/mcm", "property": "relaxed structure and ground state", "method": {"name": "r²SCAN-L", "program": "VASP 6.6.1", "in_general": "The crystal is relaxed with density functional theory in VASP, a plane-wave PAW code, using r²SCAN-L, a meta-GGA functional that takes the density's Laplacian in place of the orbitals' kinetic energy, with spin. DFT starts from a learned potential's guess (PET-MAD or PET-OMat) where that lies near the starting structure, and from the starting structure too where the guess goes far. A few collinear magnetic orders are tried wherever a moment survives, and the relaxation keeps the starting symmetry unless such an order lowers it. All this is at 0 K, for perfectly ordered crystals, without zero-point energy, spin–orbit coupling, a Hubbard U or long-range dispersion forces. VASP gives the energies, forces and stresses, and our own optimiser moves the atoms and the cell, with the stress corrected for the finite cutoff. With moments it converges badly in VASP at these settings. In our tests on 16 small magnets a tenth of its runs failed, and only four crystals had a result after four or more hours on 16 CPUs. Four elements that it doesn't take here converged in it to energies that seem too low by over 0.1 eV per atom, and a compound could do the same.", "caveats": ["In our tests this functional took one or more elements, which it isn't run on, to energies that seem too low by over 0.1 eV per atom. A compound could do the same."]}, "structure": {"cell": {"a": 7.836, "c": 18.919}, "sites": [["Na", "8f", 0, 0, 0.1212], ["Zn", "4b", 0, 0.5, 0.25], ["Ge", "8g", 0, 0.5, 0.0851], ["Se", "8h", 0.1623, 0.6623, 0], ["Se", "16l", 0.1671, 0.6671, 0.3383]], "relaxed_in": "r²SCAN-L", "starting_structure": "a measured one from the Crystallography Open Database", "before_relaxation": {"space_group": "I4/mcm", "cell": {"a": 7.757, "c": 18.734}, "sites": [["Na", "8f", 0, 0, 0.1171], ["Zn", "4b", 0, 0.5, 0.25], ["Ge", "8g", 0, 0.5, 0.0853], ["Se", "8h", 0.1623, 0.6623, 0], ["Se", "16l", 0.1683, 0.6683, 0.3386]]}}, "values": {"volume_Å3_per_atom": 26.4, "density_g_per_cm3": 4.18, "formation_energy_eV_per_atom": -0.696, "band_gap_eV": 1.55, "least_direct_gap_eV": 1.65, "magnetic_order": "none"}, "measured": ["Measured at an unlisted temperature: a = 7.757 Å and c = 18.734 Å (Zhou et al., Dalton Transactions, 2016; COD 7038847). The relaxed volume is 3.0% larger. In the measured cell, the relaxed fractional coordinates put every atom within 0.08 Å of its measured place."], "notes_on_the_results": {"notes": ["Relaxed Na₂ZnGe₂Se₆: space group I4/mcm, 22 atoms in the primitive cell, 26.40 Å³ per atom, 4.18 g/cm³", "Neighbours: Na has 8 Se (4 at 3.02 and 4 at 3.73 Å). Zn has 4 Se at 2.49 Å [ZnSe₄ tetrahedron, angles 96 to 117°]. Ge has 4 Se (2 at 2.35 and 2 at 2.41 Å) [GeSe₄ tetrahedron, angles 96 to 114°]. Se1 has 2 Ge at 2.41 Å (84° apart) and 4 Na at 3.73 Å. Se2 has 1 Ge at 2.35 Å, 1 Zn at 2.49 Å (Ge–Se–Zn 80°) and 2 Na at 3.02 Å. The shortest Zn–Ge distance is 3.12 Å, Ge–Ge 3.22 Å and Na–Ge 3.98 Å.", "Formation energy: −0.696 eV per atom, from bcc Na (space group Im-3m), hcp Zn (space group P6_3/mmc), Ge (space group Fd-3m) and trigonal Se (space group P3_121).", "Magnetism: no moments survive from a start with parallel spins.", "Band gap (r²SCAN-L): 1.55 eV, indirect, from a point near k = (0.23, 0.23, 0) to the zone-boundary point k = (0, 0, 1). The least direct gap is 1.65 eV, at the zone-boundary point k = (0, 0, 1). Here k is in the reciprocal axes of the conventional cell."]}, "run_times": {"this_calculation": ["VASP, r²SCAN-L single point, 2 runs (22 atoms): 2.1 min (9 k-points, spin-polarised, light settings) and 8.1 min (32 k-points) on 16 vCPUs.", "The learned potential PET-OMat, finite-difference Hessian to precondition DFT's relaxation (22 atoms): 9 s on 4 vCPUs (AMD EPYC).", "VASP, r²SCAN-L relaxation (22 atoms, 9 k-points, 3 steps): 12 min on 16 vCPUs (AMD EPYC).", "VASP, r²SCAN-L single point with band energies (22 atoms, 16 k-points, bands at 57 k-points): 15 min on 16 vCPUs (AMD EPYC).", "Together these used 9.9 vCPU-hours."]}}